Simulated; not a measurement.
{"formula": "RuP3O9", "space_group": "P-1", "property": "phonon spectrum", "method": {"name": "harmonic phonons by finite displacements in r²SCAN", "program": "The DFT code for the forces and phonopy 4.13 for the dynamical matrices, with our own scripts for the force constants, their interpolation and the sums", "known_error": "In our tests of r²SCAN on magnetic insulators, mostly with a U, the highest optical frequency at Γ, without any longitudinal shift, was typically 1% from the measured one and at worst 35% (17 crystals), and the entropy, which lacks the spins' part, up to 22% too low (4). Those tests had phonopy's usual interpolation, and not this one, which hasn't been tested against measurement. It's least sure for the softest sound waves, which it can make too stiff or too soft, and so for the displacements, above all in layers, chains or molecules."}, "notes": ["The force constants are from frozen waves at 8 distinct wavevectors, on a superlattice that is at least 10 Å across. One further wave was calculated apart, and the interpolation doesn't use it.", "The LO–TO splitting is from Born charges and ε∞ found by perturbation theory with PBEsol+U, on the crystal as relaxed in PBEsol+U, with a U of 3.5 eV on Ru, so the longitudinal modes and the highest frequency are less sure than the rest.", "The optical frequencies at Γ are without the shift of the longitudinal modes.", "The sums over the modes are given whether or not the crystal survives to each temperature, and leave out anharmonicity, thermal expansion and the spins' part.", "The forces are those of its calculated ferrimagnetic order at 0 K.", "An instability between the calculated wavevectors could be missed, as could a weak one to a uniform strain.", "The Debye temperature is that of a Debye spectrum with the same mean frequency, and can lie far from the usual one, which rests on the sound waves.", "Wavevectors q are in the reciprocal axes of the conventional cell.", "The remaining notes are on the crystal's structure and ground state.", "r²SCAN can choose the wrong magnetic order, or give one to a crystal that really has none."], "caution": "The crystal's structure or ground state is in some doubt; see the notes after the results.", "structure": {"cell": {"a": 5.049, "b": 7.046, "c": 10.404, "alpha": 98.75, "beta": 92.12, "gamma": 91.81}, "sites": [["Ru", "1a", 0, 0, 0], ["Ru", "1g", 0, 0.5, 0.5], ["P", "2i", 0.2417, 0.3059, 0.2316], ["P", "2i", 0.473, 0.0498, 0.8214], ["P", "2i", 0.4982, 0.3372, 0.642], ["O", "2i", 0.0915, 0.2943, 0.3519], ["O", "2i", 0.0887, 0.2635, 0.1038], ["O", "2i", 0.1837, 0.077, 0.8447], ["O", "2i", 0.2048, 0.363, 0.6274], ["O", "2i", 0.3343, 0.8767, 0.0693], ["O", "2i", 0.339, 0.6623, 0.4744], ["O", "2i", 0.383, 0.5112, 0.2371], ["O", "2i", 0.4608, 0.859, 0.3052], ["O", "2i", 0.4888, 0.1709, 0.2319]], "relaxed_in": "r²SCAN", "starting_structure": "a calculated one from the Materials Project"}, "values": {"has_imaginary_modes": false, "highest_frequency_cm-1": 1285, "optical_frequencies_at_gamma_cm-1": [72, 104, 112, 122, 126, 137, 140, 163, 164, 175, 178, 188, 194, 210, 216, 239, 247, 259, 268, 272, 289, 300, 312, 327, 331, 341, 353, 357, 375, 388, 397, 399, 409, 424, 449, 462, 464, 494, 494, 515, 526, 526, 537, 540, 547, 561, 574, 588, 599, 609, 623, 687, 688, 753, 754, 777, 786, 918, 918, 1015, 1015, 1030, 1075, 1076, 1078, 1091, 1094, 1121, 1151, 1154, 1171, 1187, 1193, 1208, 1258], "highest_longitudinal_frequency_at_gamma_cm-1": 1272, "frequencies_at_zone_boundary_cm-1": {"q = (0, 1/2, 1/2)": [31, 53, 60, 82, 85, 114, 118, 145, 156, 159, 166, 178, 192, 193, 195, 207, 215, 228, 235, 236, 246, 255, 276, 292, 293, 295, 316, 321, 334, 362, 369, 376, 384, 395, 398, 405, 424, 441, 464, 467, 490, 491, 513, 520, 542, 545, 556, 560, 565, 577, 581, 591, 619, 630, 709, 710, 725, 733, 791, 794, 967, 976, 996, 1014, 1024, 1055, 1080, 1113, 1113, 1120, 1123, 1147, 1158, 1176, 1181, 1201, 1209, 1244], "q = (0, 0, 1/2)": [46, 54, 68, 69, 82, 90, 118, 119, 144, 149, 156, 156, 168, 184, 194, 198, 208, 210, 239, 241, 266, 272, 282, 295, 304, 316, 317, 325, 338, 352, 365, 381, 391, 391, 398, 408, 426, 443, 470, 473, 492, 497, 520, 523, 528, 532, 539, 543, 570, 575, 601, 606, 618, 618, 688, 688, 753, 756, 781, 783, 918, 918, 1013, 1022, 1070, 1070, 1076, 1079, 1092, 1096, 1132, 1136, 1179, 1181, 1196, 1207, 1255, 1255], "q = (0, 1/2, 0)": [54, 61, 71, 77, 96, 108, 124, 141, 145, 147, 167, 172, 190, 197, 201, 205, 210, 223, 235, 244, 257, 260, 271, 276, 298, 303, 312, 329, 344, 347, 365, 374, 389, 392, 398, 405, 430, 436, 470, 471, 477, 493, 516, 518, 537, 542, 553, 559, 573, 576, 586, 600, 622, 625, 708, 709, 730, 733, 792, 793, 967, 970, 1012, 1015, 1040, 1050, 1078, 1085, 1114, 1114, 1126, 1127, 1174, 1179, 1191, 1206, 1224, 1227], "q = (1/2, 0, 1/2)": [55, 59, 103, 105, 112, 115, 124, 133, 136, 146, 155, 161, 185, 193, 194, 201, 213, 222, 231, 234, 265, 270, 274, 288, 291, 299, 310, 327, 349, 353, 357, 365, 374, 384, 392, 404, 430, 431, 452, 455, 493, 504, 523, 528, 533, 536, 546, 555, 563, 565, 588, 594, 626, 626, 691, 693, 757, 759, 777, 781, 917, 918, 1026, 1034, 1037, 1053, 1075, 1076, 1090, 1092, 1135, 1139, 1152, 1171, 1179, 1184, 1280, 1281], "q = (1/2, 1/2, 0)": [58, 66, 102, 105, 126, 134, 135, 140, 157, 169, 172, 186, 192, 194, 204, 209, 224, 229, 235, 235, 240, 244, 263, 267, 295, 304, 315, 316, 337, 343, 352, 371, 376, 377, 388, 393, 424, 443, 454, 468, 477, 487, 521, 529, 538, 552, 557, 559, 560, 562, 580, 582, 630, 635, 709, 711, 735, 735, 791, 792, 965, 966, 979, 980, 1038, 1042, 1080, 1081, 1116, 1118, 1122, 1126, 1151, 1172, 1180, 1185, 1273, 1275], "q = (1/2, 1/2, 1/2)": [65, 81, 99, 105, 113, 132, 139, 148, 157, 164, 165, 189, 195, 201, 205, 210, 217, 225, 226, 234, 239, 249, 267, 277, 287, 301, 321, 322, 336, 341, 352, 365, 377, 380, 385, 400, 421, 446, 448, 464, 473, 493, 524, 528, 541, 548, 551, 560, 568, 568, 571, 587, 621, 641, 707, 714, 733, 737, 790, 792, 964, 967, 976, 981, 1023, 1059, 1080, 1082, 1114, 1118, 1119, 1129, 1154, 1167, 1178, 1187, 1266, 1281], "q = (1/2, 0, 0)": [80, 89, 95, 97, 102, 114, 120, 129, 129, 145, 152, 172, 173, 195, 204, 206, 207, 221, 236, 236, 250, 263, 276, 285, 303, 304, 320, 324, 344, 353, 360, 371, 372, 382, 387, 412, 420, 439, 444, 460, 482, 512, 521, 529, 533, 538, 540, 560, 564, 567, 584, 601, 615, 633, 688, 696, 755, 759, 776, 782, 916, 918, 1020, 1033, 1040, 1056, 1072, 1082, 1091, 1091, 1136, 1139, 1154, 1166, 1178, 1186, 1277, 1285]}, "dispersion_cm-1": {"(ζ, 0, 0)": {"ζ = 0": [0, 0, 0, 72, 104, 112, 122, 126, 137, 140, 163, 164, 175, 178, 188, 194, 211, 216, 239, 247, 259, 268, 273, 289, 300, 318, 331, 336, 352, 356, 357, 375, 388, 397, 403, 409, 424, 450, 462, 465, 494, 495, 515, 526, 528, 537, 541, 547, 564, 580, 591, 599, 609, 623, 687, 688, 754, 754, 778, 786, 918, 918, 1015, 1025, 1053, 1075, 1076, 1078, 1091, 1094, 1132, 1151, 1154, 1171, 1193, 1208, 1258, 1272], "ζ = 1/4*": [46, 61, 79, 88, 97, 109, 120, 128, 132, 147, 161, 164, 174, 190, 197, 205, 209, 213, 228, 245, 249, 266, 278, 298, 311, 316, 318, 325, 338, 353, 365, 374, 376, 390, 397, 408, 428, 437, 454, 461, 488, 501, 520, 527, 532, 539, 542, 554, 563, 574, 585, 601, 613, 629, 687, 693, 754, 758, 776, 784, 917, 918, 1018, 1034, 1052, 1053, 1074, 1079, 1090, 1094, 1132, 1144, 1155, 1168, 1189, 1200, 1265, 1279], "ζ = 1/2": [80, 89, 95, 97, 102, 114, 120, 129, 129, 145, 152, 172, 173, 195, 204, 206, 207, 221, 236, 236, 250, 263, 276, 285, 303, 304, 320, 324, 344, 353, 360, 371, 372, 382, 387, 412, 420, 439, 444, 460, 482, 512, 521, 529, 533, 538, 540, 560, 564, 567, 584, 601, 615, 633, 688, 696, 755, 759, 776, 782, 916, 918, 1020, 1033, 1040, 1056, 1072, 1082, 1091, 1091, 1136, 1139, 1154, 1166, 1178, 1186, 1277, 1285]}, "(0, ζ, 0)": {"ζ = 0": [0, 0, 0, 72, 104, 112, 122, 127, 137, 140, 163, 165, 175, 178, 188, 194, 210, 216, 239, 247, 259, 268, 273, 289, 300, 313, 329, 331, 344, 353, 357, 375, 389, 397, 399, 409, 424, 449, 462, 474, 494, 494, 515, 526, 528, 537, 543, 547, 563, 588, 599, 609, 616, 628, 688, 690, 753, 754, 779, 786, 918, 1008, 1015, 1022, 1043, 1075, 1076, 1078, 1091, 1094, 1124, 1151, 1170, 1179, 1193, 1197, 1208, 1258], "ζ = 1/4*": [30, 43, 51, 87, 91, 116, 129, 137, 139, 156, 160, 167, 175, 183, 188, 195, 210, 222, 231, 250, 251, 265, 274, 290, 298, 316, 321, 331, 338, 348, 362, 374, 386, 395, 398, 410, 427, 441, 466, 472, 484, 495, 517, 521, 530, 544, 549, 550, 568, 582, 591, 610, 616, 627, 693, 700, 740, 748, 785, 790, 936, 996, 1013, 1019, 1042, 1058, 1075, 1086, 1102, 1106, 1121, 1143, 1172, 1181, 1190, 1203, 1210, 1248], "ζ = 1/2": [54, 61, 71, 77, 96, 108, 124, 141, 145, 147, 167, 172, 190, 197, 201, 205, 210, 223, 235, 244, 257, 260, 271, 276, 298, 303, 312, 329, 344, 347, 365, 374, 389, 392, 398, 405, 430, 436, 470, 471, 477, 493, 516, 518, 537, 542, 553, 559, 573, 576, 586, 600, 622, 625, 708, 709, 730, 733, 792, 793, 967, 970, 1012, 1015, 1040, 1050, 1078, 1085, 1114, 1114, 1126, 1127, 1174, 1179, 1191, 1206, 1224, 1227]}, "(0, 0, ζ)": {"ζ = 0": [0, 0, 0, 72, 104, 112, 122, 126, 137, 140, 163, 165, 175, 178, 188, 194, 210, 216, 240, 247, 261, 268, 276, 289, 300, 313, 329, 331, 343, 356, 357, 375, 390, 397, 399, 409, 424, 449, 462, 475, 494, 495, 515, 526, 526, 537, 540, 547, 565, 576, 599, 609, 610, 623, 688, 688, 754, 755, 778, 786, 918, 918, 1015, 1019, 1069, 1075, 1076, 1078, 1094, 1094, 1121, 1151, 1170, 1187, 1193, 1208, 1248, 1258], "ζ = 1/4*": [28, 33, 41, 74, 90, 113, 115, 125, 134, 147, 158, 166, 169, 182, 189, 194, 210, 223, 227, 248, 266, 271, 275, 294, 302, 312, 322, 334, 337, 353, 361, 379, 390, 394, 399, 408, 425, 446, 466, 475, 493, 496, 517, 525, 527, 535, 540, 544, 567, 576, 600, 607, 614, 622, 688, 688, 753, 756, 779, 785, 918, 918, 1014, 1020, 1069, 1072, 1076, 1079, 1093, 1095, 1125, 1145, 1174, 1185, 1194, 1207, 1250, 1258], "ζ = 1/2": [46, 54, 68, 69, 82, 90, 118, 119, 144, 149, 156, 156, 168, 184, 194, 198, 208, 210, 239, 241, 266, 272, 282, 295, 304, 316, 317, 325, 338, 352, 365, 381, 391, 391, 398, 408, 426, 443, 470, 473, 492, 497, 520, 523, 528, 532, 539, 543, 570, 575, 601, 606, 618, 618, 688, 688, 753, 756, 781, 783, 918, 918, 1013, 1022, 1070, 1070, 1076, 1079, 1092, 1096, 1132, 1136, 1179, 1181, 1196, 1207, 1255, 1255]}}, "density_of_states": {"bin_width_cm-1": 100, "percent_of_modes": [5, 14, 12, 14, 9, 13, 4, 6, 0, 3, 8, 9, 3]}, "mean_frequency_cm-1": 542, "mean_frequency_by_element_cm-1": {"Ru": 244, "P": 637, "O": 544}, "debye_temperature_of_the_mean_frequency_K": 1040, "widest_gap_cm-1": 122, "branch_groups": [{"branches": 36, "range_cm-1": [0, 412], "kinetic_energy_percent": {"O": 69, "P": 17, "Ru": 15}}, {"branches": 18, "range_cm-1": [420, 641], "kinetic_energy_percent": {"O": 76, "P": 20}}, {"branches": 2, "range_cm-1": [687, 714], "kinetic_energy_percent": {"O": 58, "P": 41}}, {"branches": 2, "range_cm-1": [725, 759], "kinetic_energy_percent": {"P": 51, "O": 48}}, {"branches": 2, "range_cm-1": [776, 794], "kinetic_energy_percent": {"P": 69, "O": 31}}, {"branches": 18, "range_cm-1": [916, 1285], "kinetic_energy_percent": {"O": 71, "P": 29}}], "zero_point_energy_meV_per_atom": 100.8, "vibrational_free_energy_meV_per_atom": {"50 K": 101, "100 K": 100, "200 K": 93, "298 K": 81, "600 K": 14, "1000 K": -124}, "vibrational_entropy_J_per_K_mol_atoms": {"50 K": 0.9, "100 K": 3.4, "200 K": 9.2, "298 K": 14.5, "600 K": 27.3, "1000 K": 38.6}, "isochoric_heat_capacity_J_per_K_mol_atoms": {"50 K": 2.0, "100 K": 5.5, "200 K": 11.3, "298 K": 15.2, "600 K": 21.0, "1000 K": 23.3}, "isochoric_specific_heat_at_298_K_J_per_g_K": 0.584, "mean_on_site_force_constant_N_per_m": {"Ru": 485, "P": 997, "O": 394}, "rms_displacement_along_one_axis_at_298_K_Å": {"Ru": 0.071, "P": 0.077, "O": 0.101}, "rms_displacement_along_one_axis_at_0_K_Å": {"Ru": 0.033, "P": 0.041, "O": 0.058}, "rms_displacement_by_axis_at_298_K_Å": {"Ru": {"a": 0.067, "b": 0.077, "c": 0.069}, "P": {"a": 0.079, "b": 0.076, "c": 0.077}, "O": {"a": 0.103, "b": 0.1, "c": 0.099}}}, "ground_state": {"method": "r²SCAN", "program": "dft", "energy_above_hull_meV_per_atom": 0, "magnetic_order": "ferrimagnetic", "kind_of_order_is_decided_in_this_method": false}, "notes_on_the_results": {"notes": ["For the interpolation, each force constant, apart from the dipoles' part, which is summed by Ewald's method, is shared among its pair's periodic images, with weights that fall as the seventh power of their distance, and the shares are then adjusted to meet Born and Huang's conditions of rotational invariance and zero stress. That leaves the modes at the superlattice's own wavevectors as they were calculated.", "Calculated apart, the lowest mode is 28 cm⁻¹ at q = (1/6, 0, 0), where the interpolation gives 29.", "The zone's boundary is listed only where a wave doubles the cell. The softest mode there has 45% of its kinetic energy on O, 35% on Ru and 20% on P.", "The dispersion's lines are in the reciprocal axes of the conventional cell, and run from Γ up to the wave that doubles the primitive cell. A point with * is interpolated, which is least sure for the lowest branches, and can make a real mode imaginary, or an imaginary one real. At ζ = 0 the longitudinal modes have their shift for that direction.", "The remaining notes are on the crystal's structure and ground state.", "Its opposed Ru moments are equal, as in an antiferromagnet, and it counts as ferrimagnetic only because no symmetry relates their sites.", "Without a U, the gap in r²SCAN of a compound with moments on an open d shell can be several times too narrow.", "The ground state leaves out spin–orbit coupling, which is strong on Ru, and can change or remove the moments, and with them the order and any gap."]}, "run_times": {"this_property": ["r²SCAN single point, 370 runs (spin-polarised): from 66 s (26 atoms, 180 k-points) to 9.1 min (52 atoms, 96 k-points) on 16 vCPUs, summing to 24 h.", "r²SCAN single point, 39 runs (156 atoms, 30 k-points, spin-polarised): 6.1 to 11 min each on 32 vCPUs (AMD EPYC), summing to 5.1 h.", "PBEsol+U single point, 3 runs (26 atoms, spin-polarised): from 10 s (30 k-points) to 25 s (120 k-points) on 16 vCPUs (AMD EPYC), summing to 47 s.", "PBEsol+U search for the lowest filling of the orbitals (26 atoms, 8 k-points, spin-polarised, light settings): 78 s on 4 vCPUs (AMD EPYC).", "PBEsol+U relaxation (26 atoms, 30 k-points, spin-polarised, 7 steps): 24 s on 16 vCPUs (AMD EPYC).", "PBEsol+U single point with band energies, 2 runs (26 atoms, 120 k-points, spin-polarised): 33 s (bands at 45 k-points) and 40 s (bands at 107 k-points) on 16 vCPUs (AMD EPYC).", "PBEsol+U DFPT permittivity and Born charges with their ground state (26 atoms, 48 k-points, 96-point k-mesh for the field's response in a reduced basis, spin-polarised): 5.2 min on 16 vCPUs (AMD EPYC).", "phonopy, phonon spectrum and thermal properties from given force constants (26 atoms): 12 s on 4 vCPUs (AMD EPYC).", "phonopy, phonon spectrum and thermal properties from given force constants (26 atoms): 2.0 min on 1 vCPU (Intel Xeon).", "phonopy, phonon density of states from given force constants (26 atoms): 39 s on 1 vCPU (Intel Xeon).", "phonopy, phonon dispersion from given force constants (26 atoms): 1 s on 1 vCPU (Intel Xeon).", "Together these used 542 vCPU-hours."]}}